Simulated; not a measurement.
{"formula": "BaCo2Ge2", "space_group": "I4/mmm", "property": "surface energy and work function", "of": {"face": "(1 0 1)", "termination": "half a plane of Ba, with Co at 0.97 Å beneath it as cut"}, "method": {"name": "r²SCAN on a slab", "program": "dft", "known_error": "In our r²SCAN tests on four faces of Fe and Ni, work functions were 0.25 to 1.0 eV too low, and Fe's mean surface energy matched measurement; other magnets' are untested."}, "notes": ["The slab was started in the crystal's magnetic order, and no other was tried at the face.", "The surface stress is rough: in our test on one face of a metal, it went from 0.8 to 1.9 N/m with the mesh and the thickness.", "The moments are sizes, for each element's outermost atoms, however deep those lie. Each is within a sphere whose radius is about 0.4 of its atom's shortest bond, so a change in that bond at the face changes the value by that alone.", "The cut leaves half of one plane on each side, and a face that ends in a whole plane can have very different values.", "The slab is bare and stoichiometric. A learned potential (PET-OMat) chose its cut and starting positions, from which r²SCAN relaxed it. A reconstruction may have been missed, and no other thickness was tried.", "The remaining notes are on the crystal's structure and ground state.", "r²SCAN puts the magnetic metals Cr, Fe and Co too low in energy beside many of their compounds, so one that has been made can seem unstable, most of all where that element is among its competing phases.", "r²SCAN can give a metal moments that are too large, or that the real one lacks, and can choose the wrong order."], "caution": "The crystal's structure or ground state is in some doubt; see the notes after the results.", "values": {"surface_energy_J_per_m2": 1.11, "work_function_eV": 2.59, "tensile_surface_stress_averaged_over_directions_N_per_m": 0.0, "outer_atoms_move_out_from_slab_middle_A": {"Ba": -0.18}, "moment_within_spheres_of_topmost_atoms_μB": {"Co": {"least": 1.27, "greatest": 1.69}}, "their_moment_within_spheres_in_the_crystal_μB": {"Co": 1.3}}, "structure": {"cell": {"a": 4.107, "c": 11.963}, "sites": [["Ba", "2a", 0, 0, 0], ["Co", "4d", 0, 0.5, 0.25], ["Ge", "4e", 0, 0, 0.3439]], "relaxed_in": "r²SCAN", "starting_structure": "a calculated one from the Materials Project", "slab": {"atoms": 30, "thickness_A": 11.7, "surface_cell": {"a": 6.64, "b": 8.21, "gamma": 72.2}}}, "ground_state": {"method": "r²SCAN", "program": "dft", "energy_above_hull_meV_per_atom": 53, "magnetic_order": "antiferromagnetic"}, "notes_on_the_results": {"notes": ["The cut breaks 15.4 Ba–Co (3.63 Å), 15.4 Ba–Ge (3.44 to 3.47 Å), 7.7 Ba–Ba (4.11 Å), 7.7 Co–Co (2.89 to 2.92 Å) and 7.7 Co–Ge (2.34 Å) bonds per nm², for the two new faces together.", "Another cut of this face gives 1.08 J/m².", "The remaining notes are on the crystal's structure and ground state.", "In its magnetic order, a distortion strains the crystal by up to 0.6%, which is averaged out in the structure that is given."]}, "run_times": {"this_property": ["The learned potential PET-OMat, first guess at the structure, which DFT may not use (10 atoms): 9 s on 4 vCPUs (AMD EPYC).", "The learned potential PET-OMat, screening and relaxations of candidate slabs, 3 runs (at most 96 atoms): from 53 s (1 face) to 4.0 min (12 faces) on 16 vCPUs, summing to 6.4 min.", "r²SCAN relaxation in a fixed cell, 4 runs (spin-polarised, cell with vacuum): from 55 s (20 atoms, 49 k-points, 5 steps) to 2.8 min (40 atoms, 25 k-points, 7 steps) on 16 vCPUs (AMD EPYC), summing to 8.2 min.", "r²SCAN single point, 7 runs (spin-polarised): from 55 s (10 atoms, 1,100 k-points) to 3.0 min (30 atoms, 63 k-points, cell with vacuum) on 16 vCPUs (AMD EPYC), summing to 12 min.", "Together these used 7.2 vCPU-hours.", "These runs were for 4 cuts of its faces together."]}}